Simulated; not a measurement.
{"formula": "AcGaOS2", "space_group": "Pbcm", "property": "relaxed structure and formation energy", "method": {"name": "r²SCAN", "program": "dft", "known_error": "On compounds other than oxides and halides in our tests, it missed measured formation enthalpies by 0.06 eV per atom and volumes by 1.6% on average."}, "notes": ["A learned potential took the relaxation's first steps, and DFT finished it. No distortion of lower symmetry was looked for, except any that an order of spins or orbitals brings, so the crystal may be unstable against one.", "The values with spin–orbit coupling rest on a further run, with no atom moved. All the others leave it out.", "The hull is built from a list of measured and predicted phases of these elements, in the same method. Most of those were relaxed by a learned potential and then loosely by DFT, which in a few left the potential's cell as it was.", "A label such as S1 counts that element's sites, in the structure's order.", "Our list of phases has no other structure of this formula, so none was compared.", "Actinium has no stable isotope, so this crystal is radioactive.", "The gap in r²SCAN is typically 20 to 30% too narrow, by our tests."], "values": {"formation_energy_eV_per_atom": -2.2, "energy_above_hull_meV_per_atom": 0, "cohesive_energy_eV_per_atom": 5.22, "band_gap_eV": 3.0, "gap_is_direct": true, "least_direct_gap_eV": 3.0, "density_g_per_cm3": 6.31, "volume_Å3_per_atom": 19.82, "magnetic_order": "none", "formation_energy_with_spin_orbit_eV_per_atom": -2.196, "band_gap_with_spin_orbit_eV": 2.98, "least_direct_gap_with_spin_orbit_eV": 2.98, "dimensions_of_bonding": 3, "is_polar": false, "nearest_neighbours_Å": {"Ga–O": 1.9, "Ga–S": 2.21, "Ac–O": 2.6}, "neighbours": {"Ga": "2 O at 1.90 Å (96° apart) and 2 S at 2.21 and 2.26 Å [GaO₂S₂ tetrahedron, angles 96 to 117°]", "Ac": "2 O at 2.60 Å (66° apart) and 8 S at 3.14 to 3.30 Å", "O": "2 Ga at 1.90 Å (130° apart) and 2 Ac at 2.60 Å", "S1": "1 Ga at 2.26 Å and 4 Ac (1 at 3.18, 1 at 3.22 and 2 at 3.30 Å)", "S2": "1 Ga at 2.21 Å and 4 Ac (1 at 3.14, 1 at 3.20 and 2 at 3.26 Å)"}, "shortest_distances_of_other_pairs_Å": {"Ga–Ga": 3.44, "Ga–Ac": 3.45}, "lowest_mixture_of_other_formulas": [{"formula": "Ac3GaS6", "space_group": "Cmc2_1", "share_of_atoms": 0.667, "formation_energy_eV_per_atom": -2.136, "structure_is_by_analogy": true}, {"formula": "Ga2O3", "space_group": "C2/m", "share_of_atoms": 0.333, "formation_energy_eV_per_atom": -2.087, "structure_is_from": "the Materials Project"}], "energy_above_that_mixture_meV_per_atom": -81}, "structure": {"cell": {"a": 5.895, "b": 11.885, "c": 5.659}, "sites": [["Ga", "4d", 0.0212, 0.1676, 0.25], ["Ac", "4d", 0.347, 0.8934, 0.25], ["O", "4c", 0.8849, 0.25, 0], ["S", "4d", 0.1563, 0.4987, 0.25], ["S", "4d", 0.3958, 0.1563, 0.25]], "relaxed_in": "r²SCAN", "before_relaxation": {"source": "a guess, made by putting other elements into another crystal's structure, and relaxing or resizing it with learned potentials", "space_group": "Pbcm", "cell": {"a": 5.913, "b": 11.869, "c": 5.653}, "sites": [["Ga", "4d", 0.0196, 0.1676, 0.25], ["Ac", "4d", 0.3513, 0.8942, 0.25], ["O", "4c", 0.8823, 0.25, 0], ["S", "4d", 0.158, 0.4981, 0.25], ["S", "4d", 0.3952, 0.1568, 0.25]]}}, "notes_on_the_results": {"notes": ["Through its 2 O and 2 S, Ga shares edges with 4 Ac, and corners with 2 Ga (Ga–O–Ga 130°) and 4 Ac. Through its 2 O and 8 S, Ac shares faces with 4 Ac, edges with 4 Ga and 4 Ac, and corners with 4 Ga and 4 Ac.", "The formation energy is relative to α-Ga, fcc Ac, O₂ molecules and orthorhombic S₈.", "The relaxed crystal is itself among the listed phases, one built by analogy with a form of LaGaOS₂.", "No moments survive from a start with parallel spins.", "The band gap is direct, at Γ."]}, "run_times": {"relaxation_and_ground_state": ["The learned potential PET-MAD, first guess at the structure, which DFT may not use (20 atoms): 9 s on 4 vCPUs (AMD EPYC).", "r²SCAN single point, 3 runs (20 atoms): from 38 s (18 k-points) to 2.4 min (24 k-points, spin-polarised) on 4 vCPUs (Intel Xeon), summing to 4.4 min.", "r²SCAN relaxation (20 atoms, 24 k-points, 7 steps): 4.4 min on 4 vCPUs (Intel Xeon).", "r²SCAN single point with band energies (20 atoms, 24 k-points, bands at 56 k-points): 27 s on 16 vCPUs (Intel Xeon).", "r²SCAN single point with band energies (20 atoms, 24 k-points, bands at 10 k-points): 45 s on 4 vCPUs (Intel Xeon).", "r²SCAN+SOC single point with band energies (20 atoms, 18 k-points, bands at 12 k-points): 2.1 min on 16 vCPUs (Intel Xeon).", "Together these used 79 vCPU-minutes."]}}